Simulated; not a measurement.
{"formula": "CaPdSn4", "space_group": "P2_1/m", "property": "plasma frequency and Fermi velocity", "method": {"name": "r²SCAN", "program": "The DFT code and BoltzTraP2 26.3.1", "known_error": "In our tests on 28 metals, its plasma frequencies missed the measured ones by 13% in the median and were mostly too high, most of all in the magnets Fe and FeSn, at 1.7 and 2.6 times the measured."}, "notes": ["BoltzTraP2 interpolated the bands from 4025 irreducible k-points. The sums over the Fermi surface are at 300 K, without spin–orbit coupling. The plasma frequency is Drude's, unscreened. All electrons are taken to have one mean free path λ, which isn't calculated. Correlations that make electrons heavier are left out.", "The remaining notes are on the crystal's structure and ground state.", "r²SCAN puts grey tin, the reference for Sn, about 0.1 eV per atom too far below white tin, the metal (against the real difference in Mehl et al., arXiv:2010.07168). So a metal's formation energy can be about 0.1 eV too high for each Sn atom, as our fit to measured intermetallics also finds, with a wide scatter. That changes its energy above the hull only where elemental Sn is a competing phase."], "structure": {"cell": {"a": 4.507, "b": 7.423, "c": 9.231, "beta": 103.63}, "sites": [["Ca", "2e", 0.3686, 0.25, 0.7476], ["Pd", "2e", 0.7109, 0.25, 0.4164], ["Sn", "2a", 0, 0, 0], ["Sn", "2e", 0.5582, 0.25, 0.117], ["Sn", "4f", 0.1895, 0.035, 0.3736]], "relaxed_in": "r²SCAN", "starting_structure": "a calculated one from the Alexandria database"}, "values": {"plasma_frequency_eV": 4.47, "rms_fermi_velocity_1e5_m_per_s": 6.55, "resistivity_times_mean_free_path_1e-16_ohm_m2": 17.6, "lowest_plasma_frequency_eV": 3.95, "highest_plasma_frequency_eV": 4.83, "resistivity_times_mean_free_path_along_best_axis_1e-16_ohm_m2": 14.7, "resistivity_times_mean_free_path_along_worst_axis_1e-16_ohm_m2": 21.3}, "ground_state": {"method": "r²SCAN", "program": "dft", "energy_above_hull_meV_per_atom": 86, "magnetic_order": "none"}, "notes_on_the_results": {"notes": ["The plasma frequency is 4.83 eV along b, 4.58 at 3° from a and 3.95 at 3° from the normal to the ab plane, with a root mean square of 4.47. On their own k-mesh, these sums have 0.45 states per eV and atom at the Fermi level.", "The resistivity times λ is 14.7 × 10⁻¹⁶ Ω m² along b, 18.0 at 5° from a and 21.3 at 5° from the normal to the ab plane, with a harmonic mean of 17.6."]}, "run_times": {"this_property": ["r²SCAN single point with band energies, 11 runs (12 atoms, 162 k-points): from 16 s (bands at 222 k-points) to 65 s (bands at 1,341 k-points) on 16 vCPUs, summing to 7.3 min.", "BoltzTraP2, band interpolation and Boltzmann transport, 4 runs (12 atoms, 8 bands): from 5 s (86 irreducible k-points) to 13 s (1,455 irreducible k-points) on 4 vCPUs (AMD EPYC), summing to 31 s.", "BoltzTraP2, band interpolation and Boltzmann transport (12 atoms, 8 bands, 4,025 irreducible k-points): 41 s on 32 vCPUs (Intel Xeon).", "Together these used 2.3 vCPU-hours."]}}